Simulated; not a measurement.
{"formula": "FeCo2Ga3", "space_group": "P4/mmm", "property": "magnetic ground state among collinear orders", "method": {"name": "r²SCAN", "program": "dft", "known_error": "On metals of V to Ni other than oxides and halides in our tests, it told rightly whether a magnet has a net moment or is an antiferromagnet in 82 of 96, made strong magnets' net moments 14% too large on average, and gave moments to 13 of 22 that have no magnetic order. Its competing phases and elements may have used one too. Put on one zero, their energies agreed within 0.13 meV per atom in nine of ten, but about one magnetic run in fifty ended in another state."}, "notes": ["The moments are spins alone, and a site's is that within a sphere whose radius is about 0.4 of its atom's shortest bond.", "r²SCAN puts the magnetic metals Cr, Fe and Co too low in energy beside many of their compounds, so one that has been made can seem unstable, most of all where that element is among its competing phases.", "r²SCAN can give a metal moments that are too large, or that the real one lacks, and can choose the wrong order."], "caution": "Some of these results are doubtful; see the notes after them.", "values": {"magnetic_order": "antiferromagnetic", "kind_of_order_is_decided_in_this_method": true, "net_moment_μB_per_formula_unit": 0.0, "site_moments_μB": {"Fe": [2.36, -2.36], "Co": [0.83, -0.83]}, "list_of_orders": [{"order": "the ground state's order (spins opposed in all of the Fe–Fe pairs at 2.77 Å, none of the Co–Co pairs at 2.96 Å, none of the Co–Fe pairs at 3.20 Å and none of the Fe–Fe pairs at 3.92 Å)", "energy_meV_per_magnetic_atom": -15.6}, {"order": "spins opposed in none of the Fe–Fe pairs at 2.77 Å, all of the Co–Co pairs at 2.96 Å, all of the Co–Fe pairs at 3.20 Å and none of the Fe–Fe pairs at 3.92 Å (0.5 μB on Co)", "energy_meV_per_magnetic_atom": -8.5}, {"order": "parallel spins (0.2 μB on Co)", "energy_meV_per_magnetic_atom": 0}]}, "structure": {"cell": {"a": 2.797, "c": 9.233}, "sites": [["Fe", "1a", 0, 0, 0], ["Co", "2g", 0, 0, 0.34], ["Ga", "1d", 0.5, 0.5, 0.5], ["Ga", "2h", 0.5, 0.5, 0.1779]], "relaxed_in": "r²SCAN", "starting_structure": "a calculated one from the Alexandria database"}, "ground_state": {"method": "r²SCAN", "program": "dft", "energy_above_hull_meV_per_atom": 86}, "notes_on_the_results": {"notes": ["By their coarse meshes of k-points, the list's energies can be several meV off.", "Spins are opposed in all of the Co–Co pairs at 2.80 Å and in all of the Fe–Fe pairs at 2.80 Å. The spins form alternating (110) layers, 2.0 Å apart.", "This is the lowest state found from 11 collinear starts. The list's distances and energies, per Fe or Co atom, are from rougher runs with fewer k-points, on the structure relaxed from parallel spins. With the two compared states relaxed and with the full k-points, this state lies 26 meV per Fe or Co atom below parallel spins. The list leaves out further states, from +5.3 up."]}}